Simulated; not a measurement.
{"formula": "YSc2Al2", "space_group": "Cmcm", "property": "Bader charges", "method": {"name": "r²SCAN, with Bader's analysis of the density", "program": "our DFT code", "known_error": "In our tests on over 100 crystals, our DFT code's and VASP's mean charges of an element differed by 0.01 e in the median, and by about 0.3 e at most, in perchlorates, where our DFT code's match a calculation with all the electrons."}, "notes": ["Sites are numbered by element in the order of the structure's list, and are given only where an element's atoms differ by 0.05 e or more.", "A Bader charge is not an oxidation state: in a salt it's usually smaller, and in an alloy it also counts how the atoms share the space.", "Our own script averages the atoms' charges, and gives any maximum of the density on a bond between two like atoms of a non-metal or metalloid to those atoms.", "Electrons between the atoms, as in an electride, count as an atom's unless the density has a maximum there."], "caution": "Some of these results are doubtful; see the notes after them.", "values": {"mean_charges_e": {"Y": null, "Sc": null, "Al": -1.54}, "charges_of_unlike_sites_e": {"Al1": -1.8, "Al2": -1.28}, "mean_basin_volumes_Å3": {"Y": 18.1, "Sc": 15.3, "Al": 29.6}, "electrons_outside_the_atoms_per_formula_unit": null}, "structure": {"cell": {"a": 3.475, "b": 25.445, "c": 4.989}, "sites": [["Y", "4c", 0, 0.1455, 0.25], ["Sc", "4c", 0, 0.7635, 0.25], ["Sc", "4c", 0, 0.9505, 0.25], ["Al", "4c", 0, 0.3555, 0.25], ["Al", "4c", 0, 0.5439, 0.25]], "relaxed_in": "r²SCAN", "starting_structure": "a calculated one from the Alexandria database"}, "ground_state": {"method": "r²SCAN", "program": "our DFT code", "energy_above_hull_meV_per_atom": 61, "magnetic_order": "none"}, "notes_on_the_results": {"notes": ["The density has maxima away from the nuclei, whose 0.31 electrons per formula unit belong to no atom.", "Some are so faint that a small change of the density could remove them. Y has +1.25 e with them and about +1.14 without and Sc has +1.07 e with them and about +0.97 without, so these charges are not settled.", "The basins leave out 2% of the cell, where the density is under 0.001 electrons per bohr³ or belongs to no atom."]}, "run_times": {"this_property": ["Our DFT code, r²SCAN single point with Bader charges (10 atoms, 450 k-points): 34 s on 4 vCPUs (AMD EPYC)."]}}